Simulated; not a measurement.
{"title": "Co-reactant's ligand exchange, on α-cristobalite SiO₂(101) with 4.9 single silanols per nm²: first B(OEt)₃ binds at O–H and loses OEt as EtOH; and in this step H₂O replaces the grafted group's OEt with OH, releasing EtOH", "sort": "co-reactant's ligand exchange", "process": "Steps of this sort occur in a co-reactant's half-cycle of atomic layer deposition. These molecules and this surface are one of many combinations that were calculated for comparison, and need not be a working process.", "equation": "O–B(OEt)₂* + H₂O → O–B(OH)(OEt)* + EtOH", "notation": "A star marks what is bound to the surface. The atoms before a grafted atom count the surface's hydrogens that its ligands have taken, and it may be bonded to more. OEt is ethoxo.", "surface": "α-cristobalite SiO₂(101) with 4.9 single silanols per nm², carrying the product of O–H* + B(OEt)₃ → O–B(OEt)₂* + EtOH. Its B atom is bonded to one O of the face's own", "molecules": ["B(OEt)₃, triethoxyborane (TEB)", "H₂O, water", "EtOH, ethanol"], "series": [{"series": "on α-cristobalite SiO₂(101) with 4.9 single silanols per nm²: first M(OEt)₃ binds at O–H and loses OEt as EtOH; and in this step H₂O replaces the grafted group's OEt with OH, releasing EtOH", "what_changes": "the central atom M", "here": "B"}, {"series": "on α-cristobalite SiO₂(101) with 4.9 single silanols per nm²: first BL₃ binds at O–H and loses L as HL; and in this step H₂O replaces the grafted group's L with OH, releasing HL", "what_changes": "the ligand L", "here": "OEt"}, {"series": "on α-cristobalite SiO₂(101) with 4.9 single silanols per nm²: first B(OEt)₃ binds at O–H and loses OEt as EtOH; and in this step H₂O replaces the grafted group's OEt with OH, releasing EtOH, with or without a helper, whose own adsorption counts in energies from the gas", "what_changes": "the helping molecule", "here": "none"}], "method": {"slab": "The slab was cut from the bulk crystal, with two sheets of tetrahedra. Its lowest layers are held at the bulk's places, and their cut bonds are capped with H. Its top was annealed with the learned potential PET-MAD-S 1.6, and r²SCAN+rVV10 then chose among several forms. The cell has r²SCAN+rVV10's own lattice constants. For this record DFT relaxed all but the 40 held atoms of the slab's 128 (BSi₃₂C₄H₂₅O₆₆), in a periodic cell of 12.86 by 12.86 Å at 99° (1.63 nm²) that is 25 Å high. Any DFT that went into making the slab beforehand, as for its lattice constants, was done in our DFT code, another plane-wave PAW code.", "dft": "Plane-wave PAW DFT in VASP 6.6.1, with a cutoff of 500 eV, the Γ point alone, Gaussian smearing of 0.01 eV and a dipole correction. Each gas is one molecule in a box, at the same cutoff. The PAW datasets are VASP's B_GW, C_GW_new, H_GW, O_GW_new and Si, whose projectors are applied in real space on slabs. Structures were converged on r²SCAN+rVV10's own forces, to 0.03 eV/Å unless a doubt says otherwise, by our optimiser, in which a learned potential only chooses the next point. Each energy is then a single point from a fresh start, with its total moment held at a whole number. Where a closed shell on a slab had orbitals that polarise easily, or a narrow gap, a start with opposed moments was tried too, and a triplet if that won, if the gap was narrow or, in r²SCAN+rVV10, if one atom had filled and empty levels close together. A molecule with a small gap was tried at other total moments. Other methods began from r²SCAN+rVV10's moments, and on a slab kept an open shell's total. The lowest state is given, and that search can miss a lower one. The values in HSE06-D3(BJ), rev-vdW-DF2 and RPBE are such single points on r²SCAN+rVV10's structures, and not those methods' own minima or saddles. RPBE has no dispersion term, so can put a state that dispersion binds, as it does a large adsorbed molecule, far too high. Short launches in RPBE start each run, seed its spins, and print the charges of r²SCAN+rVV10's orbitals, which they then hold still. Their energies and forces, of which VASP can warn, aren't used.", "search": "Paths were searched with the potential PET-MAD (PET-MAD-S 1.6, learned from r²SCAN without spin), with D3(BJ) added. From 6 choices of reacting atoms it relaxed 240 poses with the bonds half made, tried to climb from 33 of them to saddles, and drove the bonds from 20 other starts, and found 49 paths, repeats included. The choices were of these sorts: at the grafted B, with the molecule's hydrogen going straight to the OEt; at the grafted B, with the molecule's proton passed on by an OH bonded to one Si. A second learned potential made 160 further searches for saddles and relaxed 200 poses of the adsorbed gas. 7 of the lowest paths were then tried in DFT. The record gives one that runs downhill from the gas if there is one, and otherwise the lowest, preferring those without side reactions. Each saddle has a negative curvature in DFT, and was followed down on both sides. A lower path, or another reaction altogether, may exist. Any barrier between the gas and the path's start wasn't searched for in DFT.", "clusters": "A value “on a cluster” is the slab's in HSE06-D3(BJ), plus the named method's less HSE06-D3(BJ)'s on C2H13BO5Si, which is cut from each structure around the reacting atoms, with H on its 5 cut bonds. A gas is its own cluster. Those runs are PySCF's, all-electron and scalar-relativistic (X2C), with density fitting and no counterpoise correction. The functionals are in x2c-TZVPPall with added diffuse functions, and the VV10 and rVV10 terms are evaluated on densities that were converged without them. CCSD(T) is on restricted Hartree–Fock orbitals in x2c-TZVPPall, with a frozen core, and without the empty natural orbitals that MP2 and HSE06 hardly fill. MP2 adds those orbitals and the step to x2c-QZVPPall with diffuse functions, without extrapolating. Whatever the cluster leaves out, such as most of a molecule's binding by dispersion, stays the hybrid's. As a test of the cut, the change from r²SCAN+rVV10 to HSE06-D3(BJ) in the barrier differs by 0.04 eV between cluster and slab, or 6% of that value. In six other cases, ωB97M-V's values on a cluster lay a mean 0.07 eV (6%) from its values on the whole slab in our DFT code, mostly binding more, and 0.19 eV (25%) for one adsorption.", "zero_point_terms": "They are harmonic, from the vibrations of 17 atoms at and around the reacting bonds, with all the others held. Each is for r²SCAN+rVV10's own states, and needn't suit a method whose value is between others. DFT's are from central differences of 0.03 Å, which soften the turning of an X–H, so that a free H₂'s or HF's reads up to about 200i cm⁻¹. "}, "known_errors": ["This sort of step missed our check against measurements. Against 4 measured apparent activation energies, of silanes with silica's OH and of water with Al–CH₃, with zero-point terms added, r²SCAN+rVV10 was off by 0.27 eV on average (31% of their mean size), and too low in 2. On the same structures the error was 0.26 eV (30%) in HSE06-D3(BJ), 0.28 eV (33%) in rev-vdW-DF2, 0.48 eV (56%) in RPBE. Of 5 differences over 0.3 eV between those cases, r²SCAN+rVV10 had the right sign in 3, and was off by 0.45 eV (55%) on average. One reference was measured in supercritical CO₂, and one is our slope through two measured rates. No barrier of a metal precursor, or on a nitride, was checked. As a rough test of energies, one molecule's ligand exchanges in r²SCAN+rVV10 released this share of a whole cycle's measured heat, which includes the film's condensation: 72% for Al₂O₃. These checks, and any counts of repeated searches, are from calculations in our DFT code, another code. On our DFT code's structures for 81 cases, VASP's barriers and energies differed from that code's by a mean 0.016 eV in r²SCAN+rVV10 (1.4% of their mean size), by 0.009 eV or less in HSE06-D3(BJ) and RPBE (under 1%), and by 0.031 eV in rev-vdW-DF2 (3%). In the 38 quickest of 64 cases that were repeated whole, r²SCAN+rVV10's values differed by a median 0.013 eV (1%). But three of those searches ended with another path or site, and had values up to fourfold, or 1.5 eV, apart.", "In 97 random steps of this kind, searched with one potential, a second search with twice the tries found a path more than 0.1 eV lower, or one with no barrier, in 16, where barriers averaged 0.9 eV. Three slower ones hadn't ended, and neither search can find a mechanism that wasn't among its routes.", "In our DFT code, a finer k-mesh moved barriers and reaction energies by under 0.01 eV on average (under 1%), and by 0.17 eV at most.", "Energies are electronic ones, extrapolated to no smearing, with no zero-point, thermal or entropy terms and no spin–orbit coupling. They hold for this slab and coverage, and the slab's size wasn't varied for this case."], "reacting_bonds": {"site_and_mechanism": "at the grafted B, with the molecule's proton passed on by an OH bonded to one Si", "bonds_to_form": ["B112–O129", "H130–O105", "H102–O123"], "bonds_to_break": ["O129–H130", "O105–H102"], "bonds_free_to_break_or_stay": ["B112–O123"]}, "outcome": "One saddle was found on the path. The path's largest rise is from the adsorbed complex to the products apart.", "values": [{"quantity": "barrier", "definition": "The energy of the saddle less that of the adsorbed complex. The path itself starts 0.26 eV above the latter, and no barrier between those two was calculated.", "eV": {"r²SCAN+rVV10": 0.72, "CCSD(T) on a cluster": 0.92, "HSE06-D3(BJ)": 0.82, "rev-vdW-DF2": 0.7, "RPBE": 0.95, "ωB97M-V on a cluster": 0.93}, "agreement": "The slab's 3 methods with dispersion span 0.12 eV, or 17% of r²SCAN+rVV10's value.", "zero_point_term_to_add_eV": {"r²SCAN+rVV10": -0.12}}, {"quantity": "saddle's energy from the gas", "definition": "The energy of the saddle less that of the reactants apart. It's negative where the saddle lies below the gas's level.", "eV": {"r²SCAN+rVV10": -0.02, "CCSD(T) on a cluster": 0.22, "HSE06-D3(BJ)": 0.1, "rev-vdW-DF2": 0.02, "RPBE": 0.55, "ωB97M-V on a cluster": 0.21}, "agreement": "The slab's 3 methods with dispersion lie on both sides of zero, and span 0.12 eV.", "zero_point_term_to_add_eV": {"r²SCAN+rVV10": 0.01}}, {"quantity": "reverse barrier", "definition": "The energy of the saddle less that of the path's end.", "eV": {"r²SCAN+rVV10": 0.58, "CCSD(T) on a cluster": 0.75, "HSE06-D3(BJ)": 0.68, "rev-vdW-DF2": 0.56, "RPBE": 0.88, "ωB97M-V on a cluster": 0.75}, "agreement": "The slab's 3 methods with dispersion span 0.12 eV, or 21% of r²SCAN+rVV10's value.", "zero_point_term_to_add_eV": {"r²SCAN+rVV10": -0.12}}, {"quantity": "largest rise", "definition": "Each method's own largest rise from one state to a later one, between the reactants and the products, among the states that it calculated. In r²SCAN+rVV10 it's from the adsorbed complex to the products apart.", "eV": {"r²SCAN+rVV10": 1.05, "CCSD(T) on a cluster": 1.03, "HSE06-D3(BJ)": 0.99, "rev-vdW-DF2": 1.0, "RPBE": 0.95, "ωB97M-V on a cluster": 1.04}, "agreement": "The slab's 3 methods with dispersion span 0.06 eV, or 6% of r²SCAN+rVV10's value.", "zero_point_term_to_add_eV": {"r²SCAN+rVV10": -0.05}}, {"quantity": "adsorption energy", "definition": "The energy of the adsorbed complex less that of the reactants apart. It's negative where the gas binds, before it reacts. Only places near the reacting sites were searched.", "eV": {"r²SCAN+rVV10": -0.74, "CCSD(T) on a cluster": -0.71, "HSE06-D3(BJ)": -0.73, "rev-vdW-DF2": -0.68, "RPBE": -0.41, "ωB97M-V on a cluster": -0.72}, "agreement": "The slab's 3 methods with dispersion agree on the sign, and span 0.06 eV, or 8% of r²SCAN+rVV10's value. RPBE, without dispersion, has the same sign as r²SCAN+rVV10.", "zero_point_term_to_add_eV": {"r²SCAN+rVV10": 0.12}}, {"quantity": "reaction energy", "definition": "The energy of the products apart less that of the reactants apart. It's negative where the step releases energy. The surface after was relaxed from this path's end, and may not be in its lowest form.", "eV": {"r²SCAN+rVV10": 0.31, "CCSD(T) on a cluster": 0.33, "HSE06-D3(BJ)": 0.26, "rev-vdW-DF2": 0.31, "RPBE": -0.08, "ωB97M-V on a cluster": 0.33}, "agreement": "The slab's 3 methods with dispersion agree on the sign, and span 0.05 eV, or 16% of r²SCAN+rVV10's value. RPBE, without dispersion, has the opposite sign to r²SCAN+rVV10.", "zero_point_term_to_add_eV": {"r²SCAN+rVV10": 0.08}}, {"quantity": "reaction energy to the lowest product found", "definition": "The same equation's energy, to the lowest product of a separate search over sites and conformers, which a learned potential proposed and DFT relaxed. No path to that product was calculated. This case's series take this value. Its route or site, before it relaxed: at the grafted B, with the molecule's hydrogen going straight to the OEt. In it B112 is bonded to O123, O98 and O129; O129 is bonded to H131 and B112.", "eV": {"r²SCAN+rVV10": 0.08, "HSE06-D3(BJ)": 0.1, "rev-vdW-DF2": 0.12, "RPBE": -0.19}, "agreement": "The slab's 3 methods with dispersion agree on the sign, and span 0.04 eV. RPBE, without dispersion, has the opposite sign to r²SCAN+rVV10."}, {"quantity": "reaction energy before anything leaves", "definition": "The energy of the path's end less that of the reactants apart.", "eV": {"r²SCAN+rVV10": -0.6, "CCSD(T) on a cluster": -0.54, "HSE06-D3(BJ)": -0.59, "rev-vdW-DF2": -0.54, "RPBE": -0.34, "ωB97M-V on a cluster": -0.54}, "agreement": "The slab's 3 methods with dispersion agree on the sign, and span 0.06 eV, or 10% of r²SCAN+rVV10's value. RPBE, without dispersion, has the same sign as r²SCAN+rVV10.", "zero_point_term_to_add_eV": {"r²SCAN+rVV10": 0.12}}, {"quantity": "desorption energy of what leaves", "definition": "The energy of the products apart less that of the path's end. It includes the surface's relaxation afterwards, and no barrier to it was searched for.", "eV": {"r²SCAN+rVV10": 0.91, "CCSD(T) on a cluster": 0.86, "HSE06-D3(BJ)": 0.85, "rev-vdW-DF2": 0.86, "RPBE": 0.26, "ωB97M-V on a cluster": 0.86}, "agreement": "The slab's 3 methods with dispersion agree on the sign, and span 0.06 eV, or 7% of r²SCAN+rVV10's value. RPBE, without dispersion, has the same sign as r²SCAN+rVV10.", "zero_point_term_to_add_eV": {"r²SCAN+rVV10": -0.04}}], "rate_constants": {"about": "log₁₀ of rates in s⁻¹ over one saddle at one site, by harmonic transition-state theory. Each takes its method's energies, and r²SCAN+rVV10's quantum vibrations of the atoms that the zero-point terms cover, with those under 50 cm⁻¹ raised to that. The spread is that of the methods with dispersion. It isn't the whole error, since tunnelling, other paths, anharmonic motion and the other atoms' entropy are left out. None is given where a barrier is too low for the theory, or from a molecule that the method binds by under 3kT. They haven't been checked against measurements, and aren't rates of growth or etching.", "tables": [{"of": "From the gas over the saddle. It's for a free site and an ideal gas at 1 Torr, and holds while adsorbed molecules mostly desorb again. None is given where they would mostly fill the site. The products lie above this saddle, so the whole step can be far slower.", "rates": [{"celsius": 100, "log10_per_second": {"r²SCAN+rVV10": 1.7, "CCSD(T) on a cluster": -1.4, "HSE06-D3(BJ)": 0.2, "rev-vdW-DF2": 1.3, "RPBE": -5.9, "ωB97M-V on a cluster": -1.4}, "spread_in_decades": 3.1}, {"celsius": 200, "log10_per_second": {"r²SCAN+rVV10": 1.5, "CCSD(T) on a cluster": -1.0, "HSE06-D3(BJ)": 0.3, "rev-vdW-DF2": 1.1, "RPBE": -4.5, "ωB97M-V on a cluster": -1.0}, "spread_in_decades": 2.5}, {"celsius": 300, "log10_per_second": {"r²SCAN+rVV10": 1.3, "CCSD(T) on a cluster": -0.7, "HSE06-D3(BJ)": 0.3, "rev-vdW-DF2": 1.0, "RPBE": -3.6, "ωB97M-V on a cluster": -0.7}, "spread_in_decades": 2.0}, {"celsius": 400, "log10_per_second": {"r²SCAN+rVV10": 1.2, "CCSD(T) on a cluster": -0.5, "HSE06-D3(BJ)": 0.4, "rev-vdW-DF2": 1.0, "RPBE": -3.0, "ωB97M-V on a cluster": -0.5}, "spread_in_decades": 1.7}]}, {"of": "From the adsorbed complex over the saddle. The molecule can desorb instead, so this doesn't rank gases by how readily they react. The products lie above this saddle, so the whole step can be far slower.", "rates": [{"celsius": 100, "log10_per_second": {"r²SCAN+rVV10": 4.1, "CCSD(T) on a cluster": 1.4, "HSE06-D3(BJ)": 2.7, "rev-vdW-DF2": 4.3, "RPBE": 0.9, "ωB97M-V on a cluster": 1.3}, "spread_in_decades": 3.0}, {"celsius": 200, "log10_per_second": {"r²SCAN+rVV10": 5.7, "CCSD(T) on a cluster": 3.5, "HSE06-D3(BJ)": 4.6, "rev-vdW-DF2": 5.9, "RPBE": 3.2, "ωB97M-V on a cluster": 3.5}, "spread_in_decades": 2.4}, {"celsius": 300, "log10_per_second": {"r²SCAN+rVV10": 6.7, "CCSD(T) on a cluster": 5.0, "HSE06-D3(BJ)": 5.8, "rev-vdW-DF2": 6.9, "RPBE": 4.7, "ωB97M-V on a cluster": 4.9}, "spread_in_decades": 2.0}, {"celsius": 400, "log10_per_second": {"r²SCAN+rVV10": 7.5, "CCSD(T) on a cluster": 6.0, "HSE06-D3(BJ)": 6.7, "rev-vdW-DF2": 7.6, "RPBE": 5.7, "ωB97M-V on a cluster": 5.9}, "spread_in_decades": 1.7}]}, {"of": "Backwards from the path's end over the saddle. The molecule can desorb instead, so this doesn't rank gases by how readily they react.", "rates": [{"celsius": 100, "log10_per_second": {"r²SCAN+rVV10": 5.1, "CCSD(T) on a cluster": 2.8, "HSE06-D3(BJ)": 3.7, "rev-vdW-DF2": 5.4, "RPBE": 1.0, "ωB97M-V on a cluster": 2.9}, "spread_in_decades": 2.6}, {"celsius": 200, "log10_per_second": {"r²SCAN+rVV10": 6.3, "CCSD(T) on a cluster": 4.5, "HSE06-D3(BJ)": 5.2, "rev-vdW-DF2": 6.6, "RPBE": 3.1, "ωB97M-V on a cluster": 4.6}, "spread_in_decades": 2.1}, {"celsius": 300, "log10_per_second": {"r²SCAN+rVV10": 7.1, "CCSD(T) on a cluster": 5.6, "HSE06-D3(BJ)": 6.2, "rev-vdW-DF2": 7.3, "RPBE": 4.4, "ωB97M-V on a cluster": 5.6}, "spread_in_decades": 1.7}, {"celsius": 400, "log10_per_second": {"r²SCAN+rVV10": 7.7, "CCSD(T) on a cluster": 6.4, "HSE06-D3(BJ)": 6.9, "rev-vdW-DF2": 7.8, "RPBE": 5.4, "ωB97M-V on a cluster": 6.4}, "spread_in_decades": 1.4}]}]}, "notes": ["HSE06-D3(BJ)'s exact exchange is on VASP's coarser grid (PRECFOCK = Fast). "], "states": {"about": "All of these are r²SCAN+rVV10's, unless a key names another method. An atom's number is its place in the cell, and a bonded neighbour is any atom within about 1.3 times the sum of the covalent radii, which at a saddle can be a mere contact. Energies count from the surface before the step, with any arriving gas far away. An imaginary wavenumber is from DFT's curvature along a direction that the optimiser's model gave, so its size is roughly a lower limit. Stiff vibrations are the harmonic ones above 1300 cm⁻¹, of the atoms around the reacting bonds alone. A slab's gap and edges are those of the whole thin slab at its k-points, surface states and underside included, so they aren't the material's own. Where a molecule has no bound empty level, its LUMO is a state of its box. The dipole is the whole cell's, and is positive where its positive end is on top. Bader's charges are from VASP's smooth valence density, in basins that critic2 found, and in tests lay up to 0.23 e from those of our DFT code (about 6% of Si's, and 10% of H's). ", "in_order": [{"state": "the surface before the step", "is": "a minimum", "lengths_Å": {"H102–O123": 3.69, "O105–H102": 0.97, "B112–O123": 1.37}, "bonded_neighbours_Å": {"H102": "O105 0.97", "O105": "H102 0.97, Si81 1.62", "B112": "O115 1.35, O98 1.37, O123 1.37", "O123": "B112 1.37, C122 1.45"}, "bader_charges_e": {"H102": 0.69, "O105": -1.49, "B112": 2.39, "O123": -1.37}, "gap_eV": {"r²SCAN+rVV10": 5.99, "HSE06-D3(BJ)": 7.01}, "band_edges_from_the_vacuum_eV": {"r²SCAN+rVV10": {"highest_filled": -7.28, "lowest_empty": -1.29}, "HSE06-D3(BJ)": {"highest_filled": -8.1, "lowest_empty": -1.09}}, "dipole_e_Å": 0.15}, {"state": "the arriving gas", "is": "a molecule of H₂O", "lengths_Å": {"O129–H130": 0.96}, "stiff_vibrations_per_cm": [1629, 3778, 3882], "bonded_neighbours_Å": {"O129": "H130 0.96, H131 0.96", "H130": "O129 0.96"}, "bader_charges_e": {"O129": -1.25, "H130": 0.62}, "homo_lumo_gap_eV": {"r²SCAN+rVV10": 7.19, "HSE06-D3(BJ)": 7.95}}, {"state": "the adsorbed complex", "is": "a minimum off the path, the lowest that was found with the gas whole, which may lie at another site", "energy_eV": -0.74, "lengths_Å": {"O129–H130": 0.96, "O129–H101": 1.76, "H131–O107": 1.77}, "bonded_neighbours_Å": {"H101": "O97 0.98", "O107": "H110 0.97, Si83 1.64", "O129": "H130 0.96, H131 0.98", "H130": "O129 0.96", "H131": "O129 0.98"}, "bader_charges_e": {"H101": 0.69, "O107": -1.48, "O129": -1.32, "H130": 0.66, "H131": 0.68, "sum over the atoms from the gas": 0.02}, "gap_eV": {"r²SCAN+rVV10": 5.98, "HSE06-D3(BJ)": 6.88}, "dipole_e_Å": 0.47}, {"state": "the path's start", "is": "a minimum", "energy_eV": -0.47, "lengths_Å": {"B112–O129": 2.55, "H130–O105": 2.7, "H102–O123": 1.88, "O129–H130": 0.97, "O105–H102": 0.98, "B112–O123": 1.39}}, {"state": "the saddle", "is": "a saddle", "energy_eV": -0.02, "lengths_Å": {"B112–O129": 1.55, "H130–O105": 1.3, "H102–O123": 1.13, "O129–H130": 1.13, "O105–H102": 1.32, "B112–O123": 1.59}, "angles_deg": {"H130–O129–B112": 108, "O123–B112–O129": 98, "O129–H130–O105": 157, "H102–O105–H130": 79, "O105–H102–O123": 161, "B112–O123–H102": 104}, "imaginary_wavenumber_per_cm": 702, "bonded_neighbours_Å": {"H102": "O123 1.13", "O105": "Si81 1.61", "B112": "O115 1.39, O98 1.41, O129 1.55, O123 1.59", "O123": "H102 1.13, C122 1.46, B112 1.59", "O129": "H131 0.97, H130 1.13, B112 1.55", "H130": "O129 1.13"}, "bader_charges_e": {"H102": 0.65, "O105": -1.48, "B112": 2.41, "O123": -1.28, "O129": -1.4, "H130": 0.68}, "gap_eV": {"r²SCAN+rVV10": 5.44, "HSE06-D3(BJ)": 6.45}, "dipole_e_Å": 0.24}, {"state": "the path's end", "is": "a minimum", "energy_eV": -0.6, "lengths_Å": {"B112–O129": 1.38, "H130–O105": 0.98, "H102–O123": 0.97, "O129–H130": 1.73, "O105–H102": 1.97, "B112–O123": 3.21}, "bonded_neighbours_Å": {"H102": "O123 0.97", "O105": "H130 0.98, Si81 1.62", "B112": "O115 1.35, O98 1.37, O129 1.38", "O123": "H102 0.97, C122 1.44", "O129": "H131 0.96, B112 1.38", "H130": "O105 0.98"}, "bader_charges_e": {"H102": 0.66, "O105": -1.51, "B112": 2.38, "O123": -1.21, "O129": -1.45, "H130": 0.71}, "gap_eV": {"r²SCAN+rVV10": 5.83, "HSE06-D3(BJ)": 6.87}, "dipole_e_Å": 0.26}, {"state": "the surface after the step", "is": "a minimum", "lengths_Å": {"B112–O129": 1.38, "H130–O105": 0.98, "O129–H130": 1.75}, "stiff_vibrations_per_cm": [1356, 1427, 3498, 3809], "bonded_neighbours_Å": {"O105": "H130 0.98, Si81 1.60", "B112": "O115 1.35, O98 1.37, O129 1.38", "O129": "H131 0.96, B112 1.38", "H130": "O105 0.98"}, "bader_charges_e": {"O105": -1.51, "B112": 2.38, "O129": -1.43, "H130": 0.7}, "gap_eV": {"r²SCAN+rVV10": 6.32, "HSE06-D3(BJ)": 7.28}, "band_edges_from_the_vacuum_eV": {"r²SCAN+rVV10": {"highest_filled": -7.6, "lowest_empty": -1.29}, "HSE06-D3(BJ)": {"highest_filled": -8.44, "lowest_empty": -1.16}}, "dipole_e_Å": 0.18}, {"state": "the leaving gas", "is": "a molecule of C₂H₆O", "lengths_Å": {"H102–O123": 0.96}, "bonded_neighbours_Å": {"H102": "O123 0.96", "O123": "H102 0.96, C122 1.43"}, "bader_charges_e": {"H102": 0.61, "O123": -1.18}, "homo_lumo_gap_eV": {"r²SCAN+rVV10": 6.29, "HSE06-D3(BJ)": 6.94}}]}, "structures": {"about": "Positions in Å of the reacting groups and the atoms that hold them, with the vacuum along +z. The slab is periodic in its plane, so two bonded atoms may be printed a cell apart. The minima and saddles are r²SCAN+rVV10's.", "the path's start": "Si81 5.07 12.29 12.81; O98 1.21 11.31 13.75; H102 4.01 11.80 14.70; O105 4.87 11.62 14.27; B112 1.39 11.53 15.08; O115 0.53 11.12 16.04; C121 3.69 13.82 16.86; C122 2.65 12.73 16.80; O123 2.39 12.44 15.40; H124 4.62 13.51 16.37; H125 3.91 14.07 17.90; H126 3.33 14.73 16.36; H127 1.72 13.03 17.27; H128 3.00 11.81 17.27; O129 3.01 9.60 15.46; H130 3.70 9.26 14.86; H131 2.56 8.81 15.77", "the saddle": "Si81 5.08 12.30 12.84; O98 1.39 11.25 13.78; H102 3.69 12.33 14.86; O105 4.77 11.78 14.33; B112 1.95 11.07 15.07; O115 1.11 10.73 16.12; C121 3.69 14.10 16.80; C122 2.93 12.80 16.76; O123 2.69 12.45 15.36; H124 4.66 14.00 16.31; H125 3.86 14.39 17.84; H126 3.13 14.90 16.31; H127 1.95 12.86 17.23; H128 3.48 11.98 17.23; O129 3.20 10.15 15.06; H130 4.06 10.73 14.63; H131 3.12 9.29 14.62", "the path's end": "Si81 5.08 12.34 12.79; O98 1.27 11.13 13.89; H102 3.54 12.97 15.06; O105 4.92 11.79 14.30; B112 1.64 10.56 15.08; O115 0.79 10.34 16.10; C121 4.60 15.22 15.63; C122 3.57 14.42 16.39; O123 2.87 13.50 15.53; H124 5.37 14.57 15.21; H125 5.10 15.93 16.31; H126 4.14 15.79 14.82; H127 2.79 15.06 16.81; H128 4.02 13.85 17.21; O129 2.97 10.21 15.23; H130 4.29 11.06 14.51; H131 3.13 9.75 16.06"}, "run_times": ["search for the lowest product with the learned potential PET-MAD and D3(BJ), 2 runs (131 to 137 atoms): 470 to 1,146 s each on 16 vCPUs (AMD EPYC).", "first guesses at the step's saddles with the learned potential PET-MAD and D3(BJ), 2 runs (131 to 137 atoms): 371 to 483 s each on 16 vCPUs (AMD EPYC, Intel Xeon).", "relaxations with a learned potential, and not DFT, 3 runs (122 to 131 atoms): 36 to 50 s each on one shared H100.", "checks of the proposed structures with the learned potential PET-MAD and D3(BJ), 3 runs (131 to 137 atoms): 47 to 230 s each on 8 vCPUs (AMD EPYC).", "search for the step's paths with the learned potential PET-MAD and D3(BJ) (131 atoms): 6,126 s on 16 vCPUs (AMD EPYC).", "searches for saddles and their ends with a learned potential, and not DFT, 3 runs (131 atoms): 19 to 134 s each on one shared H100.", "single points of a molecule or a capped cluster in HSE06-D3(BJ), ωB97M-V, r²SCAN+rVV10, in a triple-zeta basis, in PySCF, 7 runs (3 to 22 atoms): 15 to 133 s each on 8 vCPUs (AMD EPYC, Intel Xeon).", "CCSD(T) of a molecule or a capped cluster in a triple-zeta basis, with MP2 in a quadruple-zeta one, in PySCF, 4 runs (19 to 22 atoms): 512 to 1,036 s each on 16 vCPUs (AMD EPYC, Intel Xeon).", "CCSD(T) of a molecule or a capped cluster in a triple-zeta basis, with MP2 in a quadruple-zeta one, in PySCF, 3 runs (3 to 13 atoms): 9 to 104 s each on 8 vCPUs (AMD EPYC, Intel Xeon)."]}